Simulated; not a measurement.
{"material": "amorphous SiO₂/largely crystalline HfO₂ with an oxide layer of 50% Gd and 50% La", "family": "dipole layers between amorphous silica and largely crystalline hafnia", "design": {"dopant": "La", "codopant": "Gd", "share": 50}, "added_cations_1e14_per_cm2": {"Gd": 3.63, "La": 3.63}, "method": "Learned potentials made this structure. NEP89 quenched the two films, and PET-MAD relaxed them, and then, with every mass set to 25 u, melted the middle of the stack at 5000 K, held it at 3200 K for 4.5 ps, cooled it to 1400 K in 9 ps and then to 100 K, and relaxed it. r²SCAN in VASP at 420 eV (PAW, Γ point, dipole correction) then relaxed it for up to 12 steps, towards 0.12 eV/Å. Atoms tagged 0 stayed where the potentials put them, and those tagged 2 moved as one body. A threshold shift is the vacuum step of a blank, which is the same stack with a layer of HfO₂, less this stack's. The learned potential is poor for open 4f shells, so it melted Y in place of Gd, and only the DFT relaxation tells the two apart. There Gd is trivalent, with its 4f electrons held in the core, so their levels are left out of the gap. Our DFT code has no PAW file of Eu, Gd or Yb with 4f in the core, so VASP calculated these cells. The undoped ones are our DFT code's.", "check_against_measurements": "This method missed its check: for six elements, differences between mean shifts were 0.32 V off, where 0.25 was allowed and predicting no change gives 0.44. That supports a large change's direction, and not its size. The other quantities are unchecked. Measured with Gd alone, in other stacks: about −0.35 V from a cap of unknown dose, though +0.11 V without the gate's silicon overlayer (Caraveo-Frescas et al., Applied Physics Letters, 2012).", "limits": "There is no silicon channel, gate metal or fixed charge, and the layer was put at the interface by hand. The potentials have no explicit long-range electrostatics. PET-MAD's energies favour large dipoles more than r²SCAN's do, so it probably exaggerates differences between layers. The slab's free faces can set its gap. The melt's height is fixed by an assumed volume for each oxide, which the added thickness mostly repeats.", "note": "This is one small glass. Its step scatters from glass to glass by 0.6 to 1.2 V, depending on the layer, so only the mean of many is a prediction. A state's shares are of its weight inside VASP's PAW spheres, and another division would give other shares.", "zero_of_the_shifts": "The blank only adds HfO₂ to HfO₂, which should shift nothing, yet its vacuum step lies 0.26 ± 0.05 V from that of the stack with no layer, for an unknown cause. So the zero of these shifts is unsure by about that much, and those from the blank were mostly more negative than the measured ones.", "threshold_shift_of_all_cells_V": {"mean": -0.617, "standard_error": 0.077, "cells": 128, "mean_from_the_stack_with_no_layer": -0.352}, "r2SCAN": {"vacuum_step_hafnia_less_silica_eV": -0.39, "slab_gap_eV": 3.986, "highest_filled_state_shares": {"O": 0.82, "Si": 0.0, "Hf": 0.02, "La": 0.1, "Gd": 0.06}, "lowest_empty_state_shares": {"O": 0.14, "Si": 0.0, "Hf": 0.84, "La": 0.0, "Gd": 0.02}, "threshold_shift_V": -1.005, "largest_force_left_eV_per_angstrom": 0.224, "dopants": {"Gd": {"effective_coordination_number": 5.42, "oxygen_bond_angstrom": 2.295, "share_of_its_oxygens_on_Si": 0.25, "share_of_its_oxygens_on_Hf": 0.6}, "La": {"effective_coordination_number": 4.12, "oxygen_bond_angstrom": 2.362, "share_of_its_oxygens_on_Si": 0.37, "share_of_its_oxygens_on_Hf": 0.58}}, "Si_O_Si_bridges": 44, "oxygens_on_one_Si": 8, "O_O_bonds": 0}, "structure_from_the_learned_potentials": {"cell_angstrom": [10.5, 10.5, 29.0], "elements": "O O Si O Si O O O O O Si Si O O O O O O O Si O O Si O O O O O Si O O O O Si O Si O Si O O Si O O O Si O O O Si O Si Si Si Si Si O O O O O O O O O Si Si Si Si O Si O Si O O O Hf O O O O O O O Hf Hf O O O O O Hf Hf O O O O O O Hf Hf O O Hf O Hf O O Hf Hf O Hf Hf O O Hf O Hf O O Hf O O O O O O Hf O Hf O O Hf O O O Hf O Hf Hf O O Hf Hf O O O La O Gd O O La Gd O La O O O Gd La O O O Gd", "tags": "11101100100001111100010011001010101110101001101101000000001100000111111121221212111222211121221111211111122112211222122221212222112211121122211211111111111111111111", "positions_angstrom": [[2.35, 3.933, 12.218], [10.169, 4.714, 9.332], [2.207, 0.532, 9.365], [2.556, 7.418, 8.568], [3.191, 2.784, 12.977], [10.09, 2.748, 12.897], [2.048, 0.667, 7.741], [3.734, 3.728, 5.808], [1.571, 9.535, 9.734], [0.396, 8.59, 7.524], [4.088, 7.032, 8.218], [5.14, 9.681, 6.689], [4.251, 5.845, 7.131], [4.04, 2.136, 11.752], [5.354, 10.489, 11.916], [7.786, 4.072, 12.309], [0.108, 7.378, 9.727], [0.614, 5.684, 11.564], [7.866, 5.01, 7.419], [4.957, 4.532, 6.492], [5.914, 10.472, 7.891], [8.182, 0.06, 9.199], [1.022, 4.642, 8.382], [4.654, 8.32, 7.428], [6.18, 1.652, 10.127], [6.517, 8.918, 10.151], [7.579, 8.41, 7.72], [7.849, 2.363, 8.158], [8.275, 1.297, 14.756], [9.134, 9.117, 5.647], [7.177, 0.372, 15.471], [1.551, 3.405, 7.47], [7.064, 4.282, 9.779], [1.189, 8.236, 8.872], [7.19, 8.834, 12.93], [10.071, 5.998, 10.358], [4.874, 8.025, 11.956], [7.139, 3.821, 8.238], [3.237, 6.204, 11.56], [9.204, 5.132, 5.276], [2.082, 5.104, 11.192], [6.347, 9.361, 5.614], [3.873, 10.435, 6.016], [2.169, 4.852, 9.563], [6.162, 9.096, 11.765], [7.524, 7.031, 5.532], [5.97, 5.7, 11.709], [1.416, 1.473, 10.362], [2.306, 0.413, 6.158], [3.813, 0.496, 9.722], [7.704, 5.474, 5.87], [7.001, 9.549, 8.714], [0.225, 5.644, 5.663], [2.143, 3.384, 5.928], [7.676, 8.526, 6.094], [5.615, 3.677, 7.709], [6.231, 4.824, 5.464], [2.024, 1.841, 5.424], [4.899, 6.668, 9.558], [8.694, 2.06, 10.784], [0.423, 7.21, 5.207], [0.58, 5.734, 7.257], [1.295, 9.807, 5.492], [1.266, 4.502, 5.099], [0.193, 8.676, 5.932], [4.736, 6.627, 11.158], [7.363, 5.088, 11.114], [7.718, 1.555, 9.588], [8.544, 6.159, 10.867], [8.616, 2.65, 12.305], [7.741, 1.64, 13.227], [4.828, 1.08, 10.846], [9.262, 6.962, 22.066], [4.088, 9.357, 15.527], [7.512, 9.715, 23.84], [5.765, 8.426, 23.46], [4.208, 5.808, 20.238], [2.267, 4.442, 21.877], [1.597, 5.046, 17.921], [4.016, 2.032, 23.899], [2.051, 7.436, 15.785], [3.783, 6.612, 17.774], [9.482, 6.891, 18.602], [9.269, 3.183, 23.465], [0.514, 0.598, 22.366], [5.77, 4.434, 21.88], [0.518, 2.032, 23.894], [1.991, 10.115, 17.7], [5.942, 4.702, 18.407], [0.682, 0.668, 20.242], [9.263, 8.427, 23.459], [9.251, 4.885, 19.542], [4.01, 9.716, 23.834], [7.514, 7.274, 23.887], [3.93, 0.395, 20.27], [9.3, 8.6, 16.046], [0.786, 1.964, 16.718], [7.663, 6.038, 20.239], [7.514, 5.843, 22.36], [3.198, 8.53, 17.096], [6.894, 8.488, 19.471], [6.154, 3.211, 16.078], [5.27, 3.519, 19.768], [9.57, 9.734, 18.956], [8.804, 8.177, 19.877], [4.011, 7.276, 23.886], [4.014, 4.472, 23.832], [2.206, 9.978, 19.734], [5.761, 6.824, 18.597], [0.51, 9.717, 23.831], [4.013, 5.845, 22.36], [0.362, 2.726, 14.899], [7.549, 0.53, 20.33], [7.518, 2.03, 23.901], [4.015, 0.598, 22.372], [0.516, 4.473, 23.828], [7.578, 3.045, 17.485], [5.768, 9.685, 21.882], [2.265, 6.965, 22.062], [5.769, 3.18, 23.467], [2.267, 1.712, 22.078], [8.799, 4.594, 17.55], [5.764, 6.958, 22.07], [0.526, 5.739, 20.303], [2.262, 9.688, 21.876], [9.266, 4.437, 21.877], [2.267, 3.184, 23.462], [5.767, 1.709, 22.085], [2.377, 6.104, 19.484], [8.726, 1.387, 17.746], [9.265, 1.713, 22.081], [7.516, 0.595, 22.373], [7.902, 3.165, 19.601], [4.354, 6.2, 14.555], [8.706, 2.769, 15.426], [2.263, 8.428, 23.456], [2.078, 8.044, 19.309], [5.769, 10.323, 19.607], [0.513, 5.847, 22.355], [7.519, 4.471, 23.835], [9.258, 9.688, 21.88], [9.264, 1.437, 19.647], [1.774, 3.089, 18.195], [0.515, 7.277, 23.882], [2.05, 1.878, 13.763], [5.743, 1.756, 18.658], [9.861, 6.358, 16.238], [4.654, 9.062, 18.472], [3.264, 8.107, 13.914], [0.014, 3.1, 19.329], [0.888, 4.576, 15.201], [0.608, 0.325, 12.234], [7.326, 8.491, 15.207], [6.416, 7.262, 16.89], [6.292, 4.958, 14.495], [3.347, 3.241, 19.462], [4.263, 3.253, 14.082], [1.846, 9.298, 12.916], [2.932, 5.266, 15.953], [4.575, 1.651, 15.852], [3.195, 3.169, 16.714], [8.007, 6.371, 14.815], [9.804, 0.648, 14.68], [10.228, 10.35, 16.888]]}, "structure_after_r2SCAN": {"cell_angstrom": [10.5, 10.5, 29.0], "elements": "O O Si O Si O O O O O Si Si O O O O O O O Si O O Si O O O O O Si O O O O Si O Si O Si O O Si O O O Si O O O Si O Si Si Si Si Si O O O O O O O O O Si Si Si Si O Si O Si O O O Hf O O O O O O O Hf Hf O O O O O Hf Hf O O O O O O Hf Hf O O Hf O Hf O O Hf Hf O Hf Hf O O Hf O Hf O O Hf O O O O O O Hf O Hf O O Hf O O O Hf O Hf Hf O O Hf Hf O O O La O Gd O O La Gd O La O O O Gd La O O O Gd", "tags": "11101100100001111100010011001010101110101001101101000000001100000111111121221212111222211121221111211111122112211222122221212222112211121122211211111111111111111111", "positions_angstrom": [[2.351, 3.86, 12.115], [10.179, 4.711, 9.339], [2.25, 0.531, 9.353], [2.556, 7.418, 8.568], [3.229, 2.748, 12.885], [10.204, 2.684, 12.772], [2.048, 0.667, 7.741], [3.734, 3.728, 5.808], [1.578, 9.544, 9.72], [0.396, 8.59, 7.524], [4.088, 7.032, 8.218], [5.14, 9.681, 6.689], [4.251, 5.845, 7.131], [4.154, 2.16, 11.691], [5.334, 10.439, 11.924], [7.858, 3.987, 12.274], [0.109, 7.379, 9.724], [0.651, 5.698, 11.562], [7.866, 5.01, 7.419], [4.957, 4.532, 6.492], [5.914, 10.472, 7.891], [8.22, 0.028, 9.169], [1.022, 4.642, 8.382], [4.654, 8.32, 7.428], [6.253, 1.57, 10.136], [6.486, 8.915, 10.108], [7.579, 8.41, 7.72], [7.849, 2.363, 8.158], [8.435, 1.102, 14.535], [9.134, 9.117, 5.647], [7.304, 0.237, 15.273], [1.551, 3.405, 7.47], [7.08, 4.269, 9.775], [1.189, 8.236, 8.872], [7.304, 8.792, 12.773], [10.086, 5.997, 10.37], [4.928, 7.972, 11.894], [7.139, 3.821, 8.238], [3.278, 6.163, 11.552], [9.204, 5.132, 5.276], [2.102, 5.085, 11.167], [6.347, 9.361, 5.614], [3.873, 10.435, 6.016], [2.18, 4.878, 9.534], [6.174, 9.068, 11.72], [7.524, 7.031, 5.532], [6.012, 5.641, 11.7], [1.482, 1.498, 10.329], [2.306, 0.413, 6.158], [3.856, 0.451, 9.706], [7.704, 5.474, 5.87], [7.001, 9.549, 8.714], [0.225, 5.644, 5.663], [2.143, 3.384, 5.928], [7.676, 8.526, 6.094], [5.615, 3.677, 7.709], [6.231, 4.824, 5.464], [2.024, 1.841, 5.424], [4.913, 6.623, 9.537], [8.805, 2.088, 10.658], [0.423, 7.21, 5.207], [0.58, 5.734, 7.257], [1.295, 9.807, 5.492], [1.266, 4.502, 5.099], [0.193, 8.676, 5.932], [4.787, 6.555, 11.138], [7.408, 5.039, 11.123], [7.773, 1.528, 9.556], [8.565, 6.14, 10.886], [8.728, 2.594, 12.202], [7.888, 1.47, 13.021], [4.878, 1.042, 10.826], [9.609, 6.803, 21.618], [4.369, 9.143, 15.251], [7.859, 9.556, 23.392], [6.112, 8.267, 23.012], [4.54, 5.809, 19.847], [2.614, 4.283, 21.428], [1.954, 4.696, 17.69], [4.363, 1.873, 23.45], [2.19, 7.289, 15.598], [4.057, 6.316, 17.424], [9.829, 6.662, 18.167], [9.616, 3.025, 23.016], [0.861, 0.439, 21.917], [6.117, 4.275, 21.431], [0.865, 1.873, 23.445], [2.463, 9.992, 17.33], [6.237, 4.418, 18.13], [1.086, 0.563, 19.779], [9.61, 8.268, 23.01], [9.586, 4.671, 19.111], [4.357, 9.558, 23.386], [7.861, 7.116, 23.438], [4.302, 0.156, 19.835], [9.457, 8.449, 15.767], [1.031, 1.798, 16.503], [7.99, 5.852, 19.808], [7.861, 5.684, 21.912], [3.512, 8.246, 16.815], [7.292, 8.255, 19.005], [6.402, 3.005, 15.772], [5.721, 3.121, 19.441], [9.996, 9.501, 18.623], [9.182, 7.925, 19.456], [4.358, 7.118, 23.438], [4.361, 4.313, 23.384], [2.556, 9.793, 19.326], [6.061, 6.524, 18.318], [0.857, 9.559, 23.382], [4.36, 5.686, 21.912], [0.53, 2.559, 14.735], [7.886, 0.31, 19.91], [7.865, 1.871, 23.453], [4.362, 0.439, 21.924], [0.863, 4.314, 23.379], [7.865, 2.789, 17.127], [6.115, 9.526, 21.433], [2.612, 6.806, 21.614], [6.116, 3.022, 23.018], [2.614, 1.554, 21.63], [9.06, 4.369, 17.161], [6.111, 6.8, 21.622], [0.823, 5.623, 19.891], [2.609, 9.529, 21.428], [9.614, 4.278, 21.428], [2.614, 3.025, 23.014], [6.114, 1.55, 21.636], [2.701, 5.933, 19.104], [9.048, 1.132, 17.39], [9.612, 1.554, 21.632], [7.863, 0.437, 21.925], [8.194, 2.921, 19.234], [4.512, 6.129, 14.347], [8.908, 2.564, 15.185], [2.61, 8.27, 23.007], [2.392, 7.87, 18.834], [6.14, 10.028, 19.207], [0.86, 5.688, 21.906], [7.866, 4.312, 23.386], [9.605, 9.529, 21.431], [9.599, 1.229, 19.255], [2.135, 2.771, 18.041], [0.862, 7.118, 23.434], [2.139, 1.732, 13.584], [6.11, 1.44, 18.227], [10.11, 6.22, 15.812], [5.03, 8.713, 18.139], [3.312, 7.956, 13.696], [0.281, 2.931, 19.026], [1.102, 4.389, 14.944], [0.601, 0.198, 12.097], [7.458, 8.334, 15.003], [6.62, 6.797, 16.511], [6.469, 4.994, 14.518], [3.791, 2.958, 19.236], [4.214, 3.31, 14.019], [1.758, 9.134, 12.819], [3.184, 4.892, 15.662], [4.872, 1.358, 15.596], [3.474, 2.79, 16.557], [8.286, 6.31, 14.392], [9.955, 0.454, 14.426], [10.634, 10.087, 16.548]]}, "run_times": ["melt and quench of 2 cells with the learned potential PET-MAD, 64 runs (164 atoms): 2,233 to 5,214 s each on 4 vCPUs (AMD EPYC, Intel Xeon).", "r²SCAN relaxation in VASP, 128 runs (164 atoms): 1,324 to 6,794 s each on 16 vCPUs (AMD EPYC, Intel Xeon).", "HSE06 single point in VASP, 4 runs (164 atoms): 1,535 to 2,508 s each on 16 vCPUs (AMD EPYC)."]}